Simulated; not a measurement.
{"formula": "Ir2InB", "space_group": "Imm2", "property": "optical response and colour of a metal", "method": {"name": "r²SCAN", "program": "dft", "known_error": "In our tests on 21 metals, its reflectance near 633 nm missed the measured one by 4 percentage points in the median, but by 19 to 28 in copper, TiN and AuAl₂, and in an earlier test by 38 in VN."}, "notes": ["The spectrum is that of independent particles, without local fields or spin–orbit coupling. The free electrons' damping isn't calculated, but taken as 0.1 eV. The transitions between bands are smeared by 0.1 eV, and their lifetimes, which would smooth peaks and dips, are left out.", "A reflectance is a flat surface's at normal incidence, and the colour is that of its mirror reflection in daylight. They and ε are means over polarisations. The film is free-standing and has that mean ε, and the sunlight is AM1.5G. The sphere is far smaller than the wavelength, and a value for a range is a mean over photon energy.", "The lowest plasmon is taken as the first energy at which ε₁ rises through zero with an ε₂ under 2, or under 5 if that zero is sharp. The strongest peak of energy loss can lie far higher. Over 8 eV ε₁ often grazes zero, so the plasmon can be many eV wide, and another zero could have counted. Its energy hasn't been tested against measurement."], "values": {"unscreened_plasma_energy_of_free_electrons_eV": 4.68, "least_unscreened_plasma_energy_over_polarisations_eV": 3.6, "polarisation_of_plasmon_and_onset": "along a", "lowest_plasmon_eV": 21.28, "interband_onset_eV": null, "reflectance_percent": {"450 nm": 46, "550 nm": 51, "633 nm": 51, "650 nm": 51}, "permittivity_at_633_nm": {"ε1": 3.9, "ε2": 20}, "interband_ε2": {"0.5 eV": 13, "0.75 eV": 22, "1 eV": 23, "1.25 eV": 26, "1.5 eV": 23, "2 eV": 19, "3 eV": 12, "5 eV": 12}, "colour_CIELAB": {"L*": 76, "a*": -1, "b*": 5, "C*": 5}, "sunlight_absorbed_by_an_opaque_piece_percent": 46, "daylight_through_a_10_nm_film_percent": 23, "width_of_hyperbolic_range_eV": 0.05, "absorption_of_a_small_sphere_in_water_um2_per_um3": {"400 to 700 nm": 14, "700 to 1350 nm": 5.5}, "mean_interband_ε2_from_800_to_2500_nm": 22}, "structure": {"cell": {"a": 2.873, "b": 2.931, "c": 13.469}, "sites": [["Ir", "2a", 0, 0, 0], ["Ir", "2b", 0, 0.5, 0.32], ["In", "2a", 0, 0, 0.6415], ["B", "2b", 0, 0.5, 0.8828]], "relaxed_in": "r²SCAN", "starting_structure": "a calculated one from the Alexandria database"}, "ground_state": {"method": "r²SCAN", "program": "dft", "energy_above_hull_meV_per_atom": 83, "magnetic_order": "none"}, "notes_on_the_results": {"notes": ["The free electrons' plasma energy is 4.68 eV (6.1 along a, 3.6 along b and 4.0 along c). The plasmon is given for light polarised along a, where the crystal conducts best. That polarisation's ε₁ first rises through zero at 1.62 eV, but with an ε₂ of 12 that is too damped to count as a plasmon. The lowest zero that is sharp, or has little loss, is the plasmon at 21.28 eV.", "Up to 8 eV, the mean ε₂ of the transitions between bands has a local peak of 26 at 1.2 eV. For light polarised along a, the ε₂ of the transitions between bands is already over 1 at 0.3 eV, the lowest energy that is looked at, so no onset is given. A clear window, in which it stays under 1 just above the plasmon, is looked for only where the plasmon lies under 5 eV.", "At 633 nm, by axis, ε is 1.4 + 12i along a, 12 + 20i along b and −2.2 + 27i along c. Depending on the polarisation, it reflects 43% along a, 49% along b and 60% along c, a contrast of 17 points.", "The absorption of a small sphere of it in water has no strong, clear peak between 0.5 and 5 eV, but rises to 39 μm² per μm³ by 5 eV. The sphere's plasmon needs ε₁ near −3.5 and a small ε₂.", "From 0.60 eV to 0.65 eV the crystal is hyperbolic: ε₁ is negative for one polarisation and positive for another, and in both larger in size than ε₂. The loss matters least at 0.61 eV, where ε is −73 + 26i along a, −13 + 25i along b and 28 + 26i along c. Its lower end is set by the positive ε₁, and just beyond it ε is 24 + 24i along c. Its upper end is set by the positive ε₁, and just beyond it ε is 34 + 35i along c."]}, "run_times": {"this_property": ["r²SCAN single point with independent-particle optics (4 atoms, 1,125 k-points, 55 bands, k·p interpolation between the k-points): 82 s on 4 vCPUs (Intel Xeon)."]}}